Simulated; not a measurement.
{"formula": "Ag8GeS6", "space_group": "Pna2_1", "property": "point defect", "of": {"defect": "Ge vacancy"}, "method": {"name": "r²SCAN supercell at one k-point, searched from several starting structures in PBEsol, corrected for its size, and set against HSE06's band edges", "program": "VASP 6.6.1, with our DFT code for the band edges and the permittivity, and pydefect 0.10.1 for the correction"}, "notes": ["Only the nearest neighbours are listed, so longer bonds may be left out.", "The remaining notes are on the crystal's structure and ground state.", "r²SCAN puts Cu's and Ag's filled d levels too high, so such a compound's gap is typically 0.6 to 1.1 eV too narrow, and can close."], "caution": "Some of these results are doubtful; see the notes after them.", "values": {"stable_charges": null, "transition_levels": null, "formation_energy_with_fermi_level_at_valence_band_top_eV": null, "formation_energy_with_fermi_level_in_mid_gap_eV": null}, "structure": {"cell": {"a": 15.187, "b": 7.489, "c": 10.618}, "sites": [["Ag", "4a", 0.0137, 0.0175, 0], ["Ag", "4a", 0.059, 0.2337, 0.2236], ["Ag", "4a", 0.0683, 0.5725, 0.9048], ["Ag", "4a", 0.0911, 0.6064, 0.5825], ["Ag", "4a", 0.1324, 0.2698, 0.7582], ["Ag", "4a", 0.2234, 0.0057, 0.9714], ["Ag", "4a", 0.2305, 0.8765, 0.5755], ["Ag", "4a", 0.2407, 0.6353, 0.7945], ["Ge", "4a", 0.1234, 0.7317, 0.2372], ["S", "4a", 0.004, 0.7274, 0.1164], ["S", "4a", 0.1139, 0.8259, 0.7549], ["S", "4a", 0.1204, 0.2709, -0.0056], ["S", "4a", 0.1217, 0.4942, 0.3631], ["S", "4a", 0.1276, 0.9727, 0.3612], ["S", "4a", 0.2402, 0.7286, 0.1125]], "relaxed_in": "r²SCAN", "starting_structure": "a measured one from the Crystallography Open Database"}, "ground_state": {"method": "r²SCAN", "program": "our DFT code", "energy_above_hull_meV_per_atom": 0, "magnetic_order": "none"}, "notes_on_the_results": {"notes": ["Charges from +4 to −4 were calculated, in a supercell of 120 atoms whose images lie 13.0 Å apart. There, at one mean-value k-point, away from Γ, VASP relaxed 66 defect structures with PBEsol, and then, with r²SCAN, the best at each charge that the defect held. A relaxation stops, often at its first step in the second functional, once it is predicted to gain under 4 meV more in the first or 8 meV in the second, and that gain is counted. One that runs out of steps may have up to 50 meV left. The size correction (after Kumagai and Oba) uses a static permittivity taken as 13.6 to 17.6 by axis. In our DFT code's perturbation theory with r²SCAN a polar vibration is too near zero in frequency to fix the permittivity, and that vibration is taken as real and very soft.", "The band edges are HSE06's, by our DFT code, 1.5 eV apart. Aligned by the mean electrostatic potential, HSE06's valence-band top lies 0.49 eV below r²SCAN's, and its conduction-band bottom 0.10 eV above r²SCAN's, whose gap is 0.94 eV with the supercell's settings. Unless it is said below, a deep level stays put while those edges move, so its depth changes by that edge's shift.", "The defect's levels aren't settled, since at a charge of +4, +3, +2, −2 and −4 the whole cell rearranged. Started from the same rearrangement, the perfect supercell gains nothing that matters in PBEsol, so the rearrangement is the defect's own, and reaches too far for this cell.", "The study goes on without counting those runs of the defect, so none of the numbers below is settled. That leaves no calculated state at a charge of +4, +2 and −4, though one there may be stable. It may lie far lower, so any formation energy below may be far too high, and any charge beyond those that were calculated is a guess. As the Fermi level rises through the gap, the defect's charge goes from +1 to 0, then −2. (+1/0) lies 0.70 eV above the valence-band top and 0.84 eV below the conduction-band bottom. (0/−2) lies 1.14 eV above the valence-band top and 0.39 eV below the conduction-band bottom. It takes more than one electron at once (negative U), and there the charge −1 lies 0.13 eV higher.", "At a charge of −2, one Ag atom nearby moves 2.0 Å towards the site, and then has 3 S at 2.51 to 2.61 Å and 4 Ag at 2.83 to 2.87 Å, while 2 other Ag atoms move 1.2 to 1.9 Å towards the site, and two S have formed a bond of 2.12 Å. At a charge of 0, one Ag atom nearby moves 2.1 Å towards the site, and then has 3 S at 2.46 to 2.60 Å and 3 Ag at 2.93 to 3.00 Å, while one other Ag atom moves 1.3 Å towards the site, and 4 atoms have between them formed 2 S–S bonds of 2.11 Å. At a charge of +1, with one unpaired electron and 70% of the atoms' spin on two S, one S atom nearby moves 2.1 Å, into the empty site, and then has 2 S at 2.05 Å.", "Formation energy, not settled: 1.65 eV with the Fermi level in mid-gap (0.95 eV at the valence-band top and 0.86 eV at the conduction-band bottom), under the conditions of growth that favour the defect most, with a chemical potential, counted from the element at 0 K, of −1.80 eV for Ge, in equilibrium with solid Ag₂S from the Materials Project and solid AgS₂ (structure by analogy). Under the conditions that favour it least, it costs 1.58 eV more.", "At a charge of +1 the defect can capture an electron from the conduction-band bottom, which frees 0.84 eV. Its luminescence isn't settled, since its levels aren't, so these numbers are only for information. The atoms then rearrange, by 47.7 amu^½ Å in mass-weighted distance, and give 0.99 eV to phonons, which is more than that, so it gives off no light. Of that relaxation, 0.09 eV is the correction for the cell's size, mostly for the ions' polarisation beyond it. The motion and its forces are only those within the cell. An atom moves by 1.5 Å or more, so that distance is too long if a like site lies nearer. By the forces that set off that motion, the phonons' mean energy is 16 meV, and so the Huang–Rhys factor is 61. The two states' parabolas cross 0.01 eV up, which is the classical barrier to capture without light. Any error in HSE06's gap passes into these energies.", "At a charge of +4, +3, +2, 0, −2 and −4 at least one starting structure didn't settle, or rearranged the whole cell, and is left out. At a charge of −2 or above, the vacancy's holes can bond the anions around it in many ways. So further starting structures brought those anions together, or moved one towards the empty site. The most promising new structures, if any, were also relaxed in r²SCAN, and count where it finds them clearly lower. A still lower one isn't ruled out.", "These further numbers aren't settled. A state at a charge of +2 isn't counted, since the atoms hadn't come to rest. States at a charge of −2 and −4 aren't counted, since the whole cell rearranged. If they are counted, then by r²SCAN's own states, at +3, +2, +1, 0, −1, −2 and −4, (+2/+1) lies 0.42 eV above the valence-band top, (0/−2) lies 0.55 eV below the conduction-band bottom and (−2/−4) lies 0.09 eV below the conduction-band bottom. When the steps in r²SCAN ran out, the energy had fallen by 1.32 eV."], "on_the_method": {"known_error": "This sort of defect wasn't checked systematically, but donors' levels deeper than 0.1 eV were 0.4 eV from measured ones on average, and anion vacancies' 0.6 eV; formation energies were 0.5 eV off for Schottky and Frenkel pairs, nearly all in halides, and a like calculation of neutral oxygen vacancies was 0.8 eV off."}}, "run_times": {"this_property": ["Our DFT code, r²SCAN single point (60 atoms, 12 k-points): 22 s on 16 vCPUs (AMD EPYC).", "Our DFT code, HSE06 single point (60 atoms, 4 k-points): 5.1 min on 32 vCPUs (AMD EPYC).", "Our DFT code, r²SCAN single point with band energies (60 atoms, 16 k-points, bands at 4 k-points): 32 s on 16 vCPUs (AMD EPYC).", "Our DFT code, r²SCAN DFPT Γ-point phonons, permittivity and Born charges with their ground state (60 atoms, 24 k-points, 90-point k-mesh for the density and further k-points of its own for the field's response): 20 min on 32 vCPUs (AMD EPYC).", "pydefect, finite-size charge corrections, 78 runs: 2 to 9 s each on 4 vCPUs, summing to 3.6 min.", "Its runs, timed or not, include those on the perfect crystal, and any on an element, but not those behind its hull of competing phases."]}}